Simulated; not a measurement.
{"formula": "La3Si4", "space_group": "Immm", "property": "plasma frequency and Fermi velocity", "method": {"name": "r²SCAN", "program": "The DFT code and BoltzTraP2 26.3.1", "known_error": "In our tests on 28 metals, its plasma frequencies missed the measured ones by 13% in the median and were mostly too high, most of all in the magnets Fe and FeSn, at 1.7 and 2.6 times the measured."}, "notes": ["BoltzTraP2 interpolated the bands from 4283 irreducible k-points. The sums over the Fermi surface are at 300 K, without spin–orbit coupling. The plasma frequency is Drude's, unscreened. All electrons are taken to have one mean free path λ, which isn't calculated. Correlations that make electrons heavier are left out.", "These are the figures of the magnetic order that is given, and can change much with that order."], "caution": "The crystal's structure or ground state is in some doubt; see the notes after the results.", "values": {"plasma_frequency_eV": 3.22, "rms_fermi_velocity_1e5_m_per_s": 4.19, "resistivity_times_mean_free_path_1e-16_ohm_m2": 21.8, "lowest_plasma_frequency_eV": 2.51, "highest_plasma_frequency_eV": 3.87, "resistivity_times_mean_free_path_along_best_axis_1e-16_ohm_m2": 16.3, "resistivity_times_mean_free_path_along_worst_axis_1e-16_ohm_m2": 38.1, "spin_polarisation_of_current_percent": 4}, "structure": {"cell": {"a": 4.01, "b": 4.579, "c": 18.288}, "sites": [["La", "2a", 0, 0, 0], ["La", "4j", 0.5, 0, 0.1823], ["Si", "4i", 0, 0, 0.4352], ["Si", "4j", 0.5, 0, 0.3603]], "relaxed_in": "r²SCAN", "starting_structure": "a calculated one from the Alexandria database"}, "ground_state": {"method": "r²SCAN", "program": "dft", "energy_above_hull_meV_per_atom": 0, "magnetic_order": "ferromagnetic", "kind_of_order_is_decided_in_this_method": false}, "notes_on_the_results": {"notes": ["The plasma frequency is 3.87 eV along a, 3.12 along b and 2.51 along c, with a root mean square of 3.22.", "The resistivity times λ is 16.3 × 10⁻¹⁶ Ω m² along a, 19.9 along b and 38.1 along c, with a harmonic mean of 21.8.", "The mean plasma frequency is 2.32 eV for the majority spin and 2.23 eV for the minority spin, which add in squares. In these sums the two spins have 0.21 and 0.33 states per eV and atom, with root-mean-square velocities of 4.88 and 3.70 × 10⁵ m/s. With one relaxation time, the current's spin polarisation is 4%, in favour of the majority spin.", "The remaining notes are on the crystal's structure and ground state.", "The magnetic order is undecided, since a rougher run with opposed spins, which are slight within the atomic spheres, ended near or below parallel spins and wasn't followed up. DFT often gives a metal weak moments that the real one lacks, so this one's may not be real."]}, "run_times": {"this_property": ["r²SCAN single point with band energies, 11 runs (7 atoms, 512 k-points, spin-polarised): from 16 s (bands at 93 k-points) to 56 s (bands at 1,428 k-points) on 16 vCPUs (AMD EPYC), summing to 6.9 min.", "BoltzTraP2, band interpolation and Boltzmann transport, 4 runs (7 atoms): from 4 s (7 bands, 93 irreducible k-points) to 20 s (8 bands, 1,449 irreducible k-points) on 4 vCPUs (AMD EPYC), summing to 37 s.", "BoltzTraP2, band interpolation and Boltzmann transport (7 atoms, 8 bands, 4,283 irreducible k-points): 86 s on 32 vCPUs (AMD EPYC).", "Together these used 2.6 vCPU-hours."]}}